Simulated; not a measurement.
{"formula": "La2GaSb4", "space_group": "P-4m2", "property": "Mössbauer parameters", "of": {"nucleus": "121Sb"}, "method": {"name": "r²SCAN+rVV10", "program": "dft", "known_error": "In our tests its isomer shifts missed 16 measured ones by 0.5 mm/s on average, and its quadrupole couplings missed 83 measured ones of various elements, three of them Sb's, by 10% in the median."}, "notes": ["The parameters are for atoms at rest. Velocities are for the γ ray of 37.13 keV. The coupling is eQVzz, for the ground level's tabulated quadrupole moment Q of −543 mb (Stone, IAEA, INDC(NDS)-0833, 2021). A site's number counts its element's sites in the structure's order.", "The isomer shift is against InSb, from the density at the nucleus by a straight line that is fitted to the measured shifts of 16 sites. In our tests that line put InSb itself at +0.47 mm/s, and not at zero. How well it ranks similar crystals hasn't been tested.", "Spin–orbit coupling is left out, which can move the gradients at and beside Sb. In our tests it moved some heavy elements' by next to nothing, and Bi's in Bi₂Se₃ by over half."], "structure": {"cell": {"a": 4.408, "c": 10.461}, "sites": [["La", "2g", 0, 0.5, 0.2595], ["Ga", "1a", 0, 0, 0], ["Sb", "1c", 0.5, 0.5, 0.5], ["Sb", "1d", 0, 0, 0.5], ["Sb", "2g", 0, 0.5, 0.8486]], "relaxed_in": "r²SCAN+rVV10", "starting_structure": "a calculated one from the Alexandria database"}, "values": {"sites": {"Sb1": {"isomer_shift_mm_per_s": -1.0, "quadrupole_coupling_mm_per_s": 16.88, "Vzz_1e21_V_per_m2": -38.5, "asymmetry": 0, "Vzz_axis": "along c"}, "Sb2": {"isomer_shift_mm_per_s": -0.94, "quadrupole_coupling_mm_per_s": 14.59, "Vzz_1e21_V_per_m2": -33.3, "asymmetry": 0, "Vzz_axis": "along c"}, "Sb3": {"isomer_shift_mm_per_s": 0.51, "quadrupole_coupling_mm_per_s": 12.4, "Vzz_1e21_V_per_m2": -28.3, "asymmetry": 0.31, "Vzz_axis": "at right angles to c"}}, "mean_isomer_shift_mm_per_s": -0.23}, "ground_state": {"method": "r²SCAN+rVV10", "program": "dft", "energy_above_hull_meV_per_atom": 33, "magnetic_order": "none"}, "notes_on_the_results": {"notes": ["By Löwdin's projections, Sb1's valence shell holds 1.65 s and 3.39 p electrons, of which the p orbital along the axis of Vzz holds 1.37 electrons, and the two across it 1.01 each on average; Sb2's valence shell holds 1.64 s and 3.38 p electrons, of which the p orbital along the axis of Vzz holds 1.34 electrons, and the two across it 1.02 each on average; Sb3's valence shell holds 1.50 s and 3.57 p electrons, of which the p orbital along the axis of Vzz holds 1.38 electrons, and the two across it 1.09 each on average. These counts move charge from anions to cations, so they compare only between sites with like neighbours, and to about 0.03 electron. In our tests such counts followed large changes of a gradient, but not always those of about 10%. In a few test crystals an s electron was worth about −19 mm/s of shift, and a p electron +1."]}, "run_times": {"this_property": ["r²SCAN+rVV10 single point with electric field gradients, 2 runs (7 atoms): 18 s (1,960 k-points) and 22 s (968 k-points) on 16 vCPUs (AMD EPYC).", "r²SCAN+rVV10 single point (7 atoms, 432 k-points): 33 s on 4 vCPUs (AMD EPYC).", "Together these used 13 vCPU-minutes."]}}